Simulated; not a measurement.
{"formula": "Cd5OS4", "space_group": "I-4m2", "property": "piezoelectric response", "method": {"name": "r²SCAN, from the Berry phases and stresses of strained cells, the Born charges and the vibrations at Γ, at 0 K", "program": "dft", "known_error": "In our tests of r²SCAN on three crystals like wurtzite, d₃₃ was 2 to 20% from the measured one, and a soft crystal's coefficients, or those whose electrons' and atoms' parts largely cancel, can be much further off."}, "notes": ["The coefficients are the independent ones of one domain, in Voigt's notation, with x along a and y in the plane of a and b. e is for a held strain, and d for a free crystal. Both change sign in the inverted crystal.", "The remaining notes are on the crystal's structure and ground state.", "The gap of an oxide of Zn, Cd, In or tetravalent Sn in r²SCAN is often half the real one."], "structure": {"cell": {"a": 4.093, "c": 27.639}, "sites": [["Cd", "2a", 0, 0, 0], ["Cd", "4e", 0, 0, 0.2165], ["Cd", "4e", 0, 0, 0.3913], ["O", "2c", 0, 0.5, 0.25], ["S", "4f", 0, 0.5, 0.0543], ["S", "4f", 0, 0.5, 0.6627]], "relaxed_in": "r²SCAN", "starting_structure": "a calculated one, made by putting other elements into a structure from the Materials Project or the Crystallography Open Database and relaxing it with the learned potential PET-OMat"}, "values": {"largest_longitudinal_e_C_per_m2": 0.5, "largest_longitudinal_d_pC_per_N": 10.4, "largest_shear_d_pC_per_N": 19.0, "size_of_hydrostatic_d_pC_per_N": 0.0, "largest_longitudinal_g_mV_m_per_N": 110, "largest_thickness_coupling_k2_percent": 2.7, "largest_shear_thickness_coupling_k2_percent": 8.7, "largest_clamped_film_e31f_C_per_m2": 0.52, "largest_harvesting_figure_GPa": 3.0, "e_C_per_m2": {"e15": -0.43, "e31": -0.43}, "d_pC_per_N": {"d15": -19.0, "d31": -8.1}, "elastic_constants_GPa": {"C11": 101, "C12": 48.7, "C13": 61.2, "C33": 69.0, "C44": 22.8, "C66": 12.1}}, "ground_state": {"method": "r²SCAN", "program": "dft", "energy_above_hull_meV_per_atom": 48, "magnetic_order": "none"}, "notes_on_the_results": {"notes": ["The longitudinal e is largest in size along (x, y, z) = (0.82, 0.00, 0.58), at −0.50 C/m². Of that, +0.69 comes from the electrons with the atoms held, and −1.19 from the atoms' shifts, to which the vibration at 233 cm⁻¹ (78% S and 21% Cd, by kinetic energy) gives −0.65.", "A plate's most nearly longitudinal thickness vibration has a coupling k² of up to 2.7%, with the plate's normal along (x, y, z) = (0.80, 0.00, 0.60). Along it, the static permittivity with the cell held is 9.9, and the stiffness against stretching is 100 GPa. A shear thickness vibration's k² is up to 8.7%, with the normal along a. Its motion is along (x, y, z) = (0.00, 0.00, 1.00), with an e of 0.43 C/m² in size and a stiffness at zero field of 22.8 GPa. The static permittivity along that normal is 9.7.", "In a film that its substrate holds in the plane, the transverse coefficient e₃₁,f, which is the charge on its faces for a stretch in the plane, is up to 0.52 C/m² in size, with the film's normal along (x, y, z) = (0.82, 0.00, 0.57). With that normal, e₃₁,f is +0.52 C/m² for a stretch along (x, y, z) = (0.00, 1.00, 0.00), against +0.49 for one across that. Of the +0.52, −0.74 comes from the electrons with the atoms held, and +1.26 from the atoms' shifts, to which the vibration at 231 cm⁻¹ (72% S and 21% Cd, by kinetic energy) gives +0.64. The harvesting figure e₃₁,f²/ε is up to 3.0 GPa, with the normal along (x, y, z) = (0.82, 0.00, 0.57), where the film's relative permittivity is 10.2.", "In size, the largest longitudinal d is 10.4 pC/N, along (x, y, z) = (0.82, 0.00, 0.58). The largest voltage coefficient g of a plate with electrodes on its faces, which is d over the free crystal's permittivity, both along its normal, is 110 mV m/N, along (x, y, z) = (0.82, 0.00, 0.57). The largest shear coefficient of any cut is 19.0 pC/N in size, with the field along a, and the shear in a plane that contains the field. The crystal isn't polar, so an equal pressure on all sides gives no polarisation."]}, "run_times": {"this_property": ["r²SCAN DFPT Γ-point phonons, permittivity and Born charges with their ground state (10 atoms, 128 k-points, further k-points of its own for the field's response): 92 s on 16 vCPUs (AMD EPYC).", "r²SCAN single point with Berry-phase polarisation (10 atoms, 8×8×8 k-mesh): 30 s on 4 vCPUs (AMD EPYC).", "r²SCAN single point with Berry-phase polarisation, 4 runs (10 atoms, 8×8×8 k-mesh): 17 to 37 s each on 16 vCPUs, summing to 97 s.", "Together these used 52 vCPU-minutes."]}}